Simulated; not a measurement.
{"formula": "NiSnO3", "space_group": "R3c", "property": "band gap and magnetic moments under pressure", "method": {"name": "r²SCAN+U (U = 2.4 eV on Ni), from cells of slightly less and more volume with the shape and atoms relaxed, at 0 K", "program": "dft", "known_error": "In our tests of r²SCAN on nine mostly stiff crystals without moments, the gap's dE/d ln V was on average 1.0 eV from the measured one and its dE/dP 7 meV per GPa, though a soft crystal's error per GPa can be many times that, and those tests say nothing of a magnet's slopes."}, "notes": ["The slopes leave out spin–orbit coupling, which can change them.", "The remaining notes are on the crystal's structure and ground state.", "In our tests on oxides of divalent Mn or Ni, the gap in r²SCAN with a U was mostly too narrow, by up to 1.8 eV.", "r²SCAN+U can choose the wrong magnetic order, or give one to a crystal that really has none."], "caution": "The crystal's structure or ground state is in some doubt; see the notes after the results.", "structure": {"cell": {"a": 5.221, "c": 14.012}, "sites": [["Ni", "6a", 0, 0, 0], ["Sn", "6a", 0, 0, 0.2048], ["O", "18b", 0.0332, 0.3647, 0.2691]], "relaxed_in": "r²SCAN+U (U = 2.4 eV on Ni)", "starting_structure": "a calculated one from the Alexandria database"}, "values": {"gap_slope_with_pressure_meV_per_GPa": 20.9, "gap_slope_with_log_volume_eV": -4.05, "least_direct_gap_slope_with_log_volume_eV": -4.28, "log_moment_slope_with_log_volume": 0.08, "hydrostatic_bulk_modulus_GPa": 194}, "ground_state": {"method": "r²SCAN+U", "program": "dft", "energy_above_hull_meV_per_atom": 22, "band_gap_eV": 2.05, "band_gap_with_spin_orbit_eV": 2.04, "magnetic_order": "antiferromagnetic"}, "notes_on_the_results": {"notes": ["With 2% less and more volume (steps of 0.02 in ln V), and the shape and atoms relaxed, in the same magnetic order, the pressure changes by +4.05 and −3.71 GPa, which is a bulk modulus of 194 GPa. Each 1% of volume changes a by 0.30% and c by 0.41%.", "The r²SCAN+U gap changes by +79 meV when squeezed and by −83 meV when stretched, so dE/d ln V is −4.05 eV and dE/dP is 20.9 meV per GPa.", "The least direct gap changes by +84 meV when squeezed and by −87 meV when stretched, so its dE/d ln V is −4.28 eV and its dE/dP is 22.1 meV per GPa.", "The integral of the spin density's size, which is 0.38 μB per atom, changes by −0.17% when squeezed and by +0.16% when stretched, so d ln m/d ln V is 0.08.", "The remaining notes are on the crystal's structure and ground state.", "Learned potentials relaxed some other structures of this formula and put them higher, and DFT didn't calculate them, so one may still be lower."]}, "run_times": {"this_property": ["r²SCAN+U relaxation in a fixed cell, 5 runs (10 atoms, 7×7×7 k-mesh, spin-polarised): from 10 s (1 step) to 22 s (4 steps) on 16 vCPUs (AMD EPYC), summing to 80 s.", "r²SCAN+U single point with band energies, 3 runs (10 atoms, 7×7×7 k-mesh, spin-polarised): from 11 s (bands at 42 k-points) to 14 s (bands at 53 k-points) on 16 vCPUs (AMD EPYC), summing to 36 s.", "Together these used 31 vCPU-minutes."]}}